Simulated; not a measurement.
{"formula": "YbBe13", "space_group": "Fm-3c", "property": "plasma frequency and Fermi velocity", "method": {"name": "r²SCAN", "program": "The DFT code and BoltzTraP2 26.3.1", "known_error": "In our tests on 28 metals, its plasma frequencies missed the measured ones by 13% in the median and were mostly too high, most of all in the magnets Fe and FeSn, at 1.7 and 2.6 times the measured."}, "notes": ["BoltzTraP2 interpolated the bands from 84 irreducible k-points. The sums over the Fermi surface are at 300 K, without spin–orbit coupling. The plasma frequency is Drude's, unscreened. All electrons are taken to have one mean free path λ, which isn't calculated. Correlations that make electrons heavier are left out.", "The remaining notes are on the crystal's structure and ground state.", "r²SCAN binds trivalent Yb too weakly, by about 0.6 eV for each Yb atom beyond its usual error, and divalent YbCl₂ by 0.4, in our tests against measurement. It also puts Yb's filled 4f levels too high, which narrows the gap of a compound of divalent Yb or closes it."], "structure": {"cell": {"a": 10.161}, "sites": [["Yb", "8a", 0.25, 0.25, 0.25], ["Be", "8b", 0, 0, 0], ["Be", "96i", 0, 0.1137, 0.1769]], "relaxed_in": "r²SCAN", "starting_structure": "a calculated one from the Materials Project"}, "values": {"plasma_frequency_eV": 2.8, "rms_fermi_velocity_1e5_m_per_s": 3.74, "resistivity_times_mean_free_path_1e-16_ohm_m2": 25.3}, "ground_state": {"method": "r²SCAN", "program": "dft", "energy_above_hull_meV_per_atom": 0, "magnetic_order": "none"}, "notes_on_the_results": {"notes": ["On their own k-mesh, these sums have 0.20 states per eV and atom at the Fermi level.", "The remaining notes are on the crystal's structure and ground state.", "Spin–orbit coupling takes the ground state's density of states at the Fermi level from 0.19 to 0.32 per eV per atom."]}, "run_times": {"this_property": ["r²SCAN single point with band energies, 5 runs (28 atoms, 6×6×6 k-mesh): from 7 s (bands at 20 k-points) to 23 s (bands at 320 k-points) on 16 vCPUs (AMD EPYC), summing to 68 s.", "BoltzTraP2, band interpolation and Boltzmann transport, 3 runs (28 atoms, 20 bands): from 8 s (20 irreducible k-points) to 12 s (84 irreducible k-points) on 4 vCPUs (AMD EPYC), summing to 30 s.", "Together these used 20 vCPU-minutes."]}}